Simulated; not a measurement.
{"material": "amorphous Hf₀.₇Tb₀.₃O₁.₈₅ on GaN", "family": "amorphous insulators on GaN and silicon carbide", "design": {"channel": "GaN", "host": "Hf", "guest": "Tb", "share": 0.3, "nitrogen": 0}, "what": "one periodic stack of amorphous Hf₀.₇Tb₀.₃O₁.₈₅ and GaN(0001), with two interfaces", "formula": "Ga120Hf28Tb12H18N120O83", "method": "Quenched from the melt with the learned potential PET-MAD, and partly relaxed in r²SCAN (our DFT code) with the channel's inner planes held. The barriers use this stack's line-up, HSE06 edges for the channel, and dielectric-dependent PBE0 edges for the vibrating glass. The channel is two mirrored halves, whose backs are capped with hydrogen and face each other across a gap.", "check_against_measurements": {"summary": "Barriers for holes were compared with 18 photoemission values from three groups, mostly of simple oxides on GaN. A change of insulator within one group's values was 0.63 eV off, against 1.03 eV for predicting no change, but among the metal oxides alone it was hardly better than predicting no change. Barriers for electrons failed the same check (1.6 eV off, no better than no change), and oxynitrides, the interface's own dipole and the other properties are unchecked.", "properties": {"barrier for holes": {"bar": "missed, with an error in a change of 0.63 eV, where 0.5 was allowed and predicting no change gives 1.03", "least_change_taken_as_resolved": "0.65 eV"}}, "failed": {"barrier for electrons": "an error in a change of 1.63 eV, against a bar of 0.50 and 1.60 for predicting no change"}}, "known_limit": "Against 12 measured cases on GaN and SiC, ten of this method's conduction edges were within about 0.8 eV, as often high as low. MgO's was about 3 eV too low, and that of an oxide of Al and Ti 1.5 eV too high. So a change in the barrier for electrons between insulators was no better than predicting none. Where our DFT code holds a lanthanide's 4f shell in the core, it uses pslibrary's PAW files with an added f projector. That projector was set by agreement with VASP, so a repeat in VASP isn't wholly independent.", "caveats": ["The learned potential treated Tb as Y. DFT has Tb with its 4f shell in the core, so the edges leave out any 4f levels.", "By our own rule, a cell is partly crystallised if its cations' strongest Bragg peak is over half a perfect crystal's. Glassy ones have 0.15 to 0.4 of it, and some lie between.", "The hybrid's gaps of these glasses can miss those of real films by about 2 eV either way. Silica's is 9.9 eV against a measured 8.9 (Afanas'ev and Stesmans, 2000), and MgO's barriers on GaN are 2.3 eV for holes and 0.1 for electrons, against a measured 1.2 and 2.8 (Supardan and colleagues, 2019)."], "against_photoemission": "This very pair wasn't compared. In the check's HfO₂ on GaN, the barrier for holes is 0.31 eV above the median of 2 series of measurements (whose values span 1.3 eV). This design may miss by another amount.", "quench_ps": 13.8, "partly_crystallised": false, "strongest_bragg_peak_of_the_cations": 0.421, "barriers_ev": {"electrons": 1.486, "holes": 1.412}, "r2scan_gap_at_one_k_point_ev": 2.296, "largest_force_left_ev_angstrom": 0.413, "structure_from_learned_potential": {"lattice_angstrom": [[9.567, 5.524, 0.0], [-9.567, 5.524, 0.0], [0.0, 0.0, 46.999]], "sites_fractional": [["Ga", 0.9976, 0.496, 0.5961], ["Ga", 0.1777, 0.8378, 0.5969], ["Ga", 0.0054, 0.9974, 0.5978], ["Ga", 0.166, 0.3358, 0.596], ["Ga", 0.3395, 0.6692, 0.5969], ["Ga", 0.3369, 0.1683, 0.5973], ["Ga", 0.4945, 0.4941, 0.5974], ["Ga", 0.6744, 0.8322, 0.5985], ["Ga", 0.5092, 0.0021, 0.5958], ["Ga", 0.6689, 0.3385, 0.5953], ["Ga", 0.8477, 0.6707, 0.5951], ["Ga", 0.8396, 0.1645, 0.5983], ["N", 0.1698, 0.6665, 0.5842], ["N", 0.3424, 0.0045, 0.5832], ["N", 0.169, 0.1674, 0.5843], ["N", 0.3349, 0.5019, 0.5828], ["N", 0.508, 0.8341, 0.5835], ["N", 0.4993, 0.3324, 0.5825], ["N", 0.6705, 0.6627, 0.5854], ["N", 0.8383, 0.9974, 0.584], ["N", 0.6743, 0.1705, 0.5839], ["N", 0.8368, 0.5019, 0.5816], ["N", 0.0109, 0.837, 0.5824], ["N", 0.9997, 0.3304, 0.5824], ["Ga", 0.1669, 0.6666, 0.5421], ["Ga", 0.3345, 0.0008, 0.5417], ["Ga", 0.1668, 0.1665, 0.5422], ["Ga", 0.3336, 0.5003, 0.5415], ["Ga", 0.5012, 0.8332, 0.5418], ["Ga", 0.4996, 0.3331, 0.5414], ["Ga", 0.6669, 0.6661, 0.5425], ["Ga", 0.834, 0.9998, 0.5423], ["Ga", 0.6683, 0.1674, 0.542], ["Ga", 0.8339, 0.5003, 0.5409], ["Ga", 0.0018, 0.8344, 0.5413], ["Ga", 0.9995, 0.3325, 0.5415], ["N", 0.0, 0.5, 0.5281], ["N", 0.1667, 0.8333, 0.5281], ["N", 0.0, 0.0, 0.5281], ["N", 0.1667, 0.3333, 0.5281], ["N", 0.3333, 0.6667, 0.5281], ["N", 0.3333, 0.1667, 0.5281], ["N", 0.5, 0.5, 0.5281], ["N", 0.6667, 0.8333, 0.5281], ["N", 0.5, 0.0, 0.5281], ["N", 0.6667, 0.3333, 0.5281], ["N", 0.8333, 0.6667, 0.5281], ["N", 0.8333, 0.1667, 0.5281], ["Ga", 0.0, 0.5, 0.4865], ["Ga", 0.1667, 0.8333, 0.4865], ["Ga", 0.0, 0.0, 0.4865], ["Ga", 0.1667, 0.3333, 0.4865], ["Ga", 0.3333, 0.6667, 0.4865], ["Ga", 0.3333, 0.1667, 0.4865], ["Ga", 0.5, 0.5, 0.4865], ["Ga", 0.6667, 0.8333, 0.4865], ["Ga", 0.5, 0.0, 0.4865], ["Ga", 0.6667, 0.3333, 0.4865], ["Ga", 0.8333, 0.6667, 0.4865], ["Ga", 0.8333, 0.1667, 0.4865], ["N", 0.1667, 0.6667, 0.4728], ["N", 0.3333, 1.0, 0.4728], ["N", 0.1667, 0.1667, 0.4728], ["N", 0.3333, 0.5, 0.4728], ["N", 0.5, 0.8333, 0.4728], ["N", 0.5, 0.3333, 0.4728], ["N", 0.6667, 0.6667, 0.4728], ["N", 0.8333, 1.0, 0.4728], ["N", 0.6667, 0.1667, 0.4728], ["N", 0.8333, 0.5, 0.4728], ["N", 0.0, 0.8333, 0.4728], ["N", 1.0, 0.3333, 0.4728], ["Ga", 0.1667, 0.6667, 0.4312], ["Ga", 0.3333, 1.0, 0.4312], ["Ga", 0.1667, 0.1667, 0.4312], ["Ga", 0.3333, 0.5, 0.4312], ["Ga", 0.5, 0.8333, 0.4312], ["Ga", 0.5, 0.3333, 0.4312], ["Ga", 0.6667, 0.6667, 0.4312], ["Ga", 0.8333, 1.0, 0.4312], ["Ga", 0.6667, 0.1667, 0.4312], ["Ga", 0.8333, 0.5, 0.4312], ["Ga", 0.0, 0.8333, 0.4312], ["Ga", 1.0, 0.3333, 0.4312], ["N", 0.0, 0.5, 0.4176], ["N", 0.1667, 0.8333, 0.4176], ["N", 0.0, 0.0, 0.4176], ["N", 0.1667, 0.3333, 0.4176], ["N", 0.3333, 0.6667, 0.4176], ["N", 0.3333, 0.1667, 0.4176], ["N", 0.5, 0.5, 0.4176], ["N", 0.6667, 0.8333, 0.4176], ["N", 0.5, 0.0, 0.4176], ["N", 0.6667, 0.3333, 0.4176], ["N", 0.8333, 0.6667, 0.4176], ["N", 0.8333, 0.1667, 0.4176], ["Ga", 0.0, 0.5, 0.3759], ["Ga", 0.1667, 0.8333, 0.3759], ["Ga", 0.0, 0.0, 0.3759], ["Ga", 0.1667, 0.3333, 0.3759], ["Ga", 0.3333, 0.6667, 0.3759], ["Ga", 0.3333, 0.1667, 0.3759], ["Ga", 0.5, 0.5, 0.3759], ["Ga", 0.6667, 0.8333, 0.3759], ["Ga", 0.5, 0.0, 0.3759], ["Ga", 0.6667, 0.3333, 0.3759], ["Ga", 0.8333, 0.6667, 0.3759], ["Ga", 0.8333, 0.1667, 0.3759], ["N", 0.1667, 0.6667, 0.3623], ["N", 0.3333, 1.0, 0.3623], ["N", 0.1667, 0.1667, 0.3623], ["N", 0.3333, 0.5, 0.3623], ["N", 0.5, 0.8333, 0.3623], ["N", 0.5, 0.3333, 0.3623], ["N", 0.6667, 0.6667, 0.3623], ["N", 0.8333, 1.0, 0.3623], ["N", 0.6667, 0.1667, 0.3623], ["N", 0.8333, 0.5, 0.3623], ["N", 0.0, 0.8333, 0.3623], ["N", 1.0, 0.3333, 0.3623], ["H", 0.3333, 1.0, 0.3406], ["H", 0.1667, 0.1667, 0.3406], ["H", 0.3333, 0.5, 0.3406], ["H", 0.5, 0.8333, 0.3406], ["H", 0.6667, 0.6667, 0.3406], ["H", 0.6667, 0.1667, 0.3406], ["H", 0.8333, 0.5, 0.3406], ["H", 0.0, 0.8333, 0.3406], ["H", 1.0, 0.3333, 0.3406], ["Ga", 0.9977, 0.4983, 0.9983], ["Ga", 0.1676, 0.8306, 0.9999], ["Ga", 0.9974, 0.0053, 0.001], ["Ga", 0.166, 0.3332, 0.9998], ["Ga", 0.3318, 0.6657, 0.999], ["Ga", 0.3308, 0.1646, 0.9995], ["Ga", 0.5002, 0.4992, 0.0], ["Ga", 0.6642, 0.8327, 0.9991], ["Ga", 0.4984, 0.9985, 0.9989], ["Ga", 0.6638, 0.3326, 0.0033], ["Ga", 0.8339, 0.671, 0.9979], ["Ga", 0.8288, 0.1662, 0.0028], ["N", 0.1645, 0.6628, 0.0131], ["N", 0.3315, 0.998, 0.0132], ["N", 0.1664, 0.1678, 0.0139], ["N", 0.3347, 0.5019, 0.0133], ["N", 0.4975, 0.8302, 0.0133], ["N", 0.4959, 0.3329, 0.0145], ["N", 0.6663, 0.6669, 0.0129], ["N", 0.8284, 0.9979, 0.0145], ["N", 0.6611, 0.1639, 0.0151], ["N", 0.8348, 0.5044, 0.0129], ["N", 0.0017, 0.8366, 0.0126], ["N", 0.9989, 0.3343, 0.0135], ["Ga", 0.1667, 0.6658, 0.0548], ["Ga", 0.3335, 0.9998, 0.0548], ["Ga", 0.1672, 0.1671, 0.0552], ["Ga", 0.334, 0.5008, 0.0549], ["Ga", 0.4998, 0.8327, 0.0547], ["Ga", 0.4987, 0.3333, 0.0556], ["Ga", 0.6669, 0.6668, 0.0546], ["Ga", 0.8324, 0.9989, 0.0556], ["Ga", 0.6652, 0.1653, 0.0559], ["Ga", 0.8347, 0.5017, 0.0548], ["Ga", 0.0003, 0.8336, 0.0546], ["Ga", 0.0005, 0.3341, 0.0551], ["N", 0.0, 0.5, 0.0689], ["N", 0.1667, 0.8333, 0.0689], ["N", 0.0, 0.0, 0.0689], ["N", 0.1667, 0.3333, 0.0689], ["N", 0.3333, 0.6667, 0.0689], ["N", 0.3333, 0.1667, 0.0689], ["N", 0.5, 0.5, 0.0689], ["N", 0.6667, 0.8333, 0.0689], ["N", 0.5, 0.0, 0.0689], ["N", 0.6667, 0.3333, 0.0689], ["N", 0.8333, 0.6667, 0.0689], ["N", 0.8333, 0.1667, 0.0689], ["Ga", 0.0, 0.5, 0.1105], ["Ga", 0.1667, 0.8333, 0.1105], ["Ga", 0.0, 0.0, 0.1105], ["Ga", 0.1667, 0.3333, 0.1105], ["Ga", 0.3333, 0.6667, 0.1105], ["Ga", 0.3333, 0.1667, 0.1105], ["Ga", 0.5, 0.5, 0.1105], ["Ga", 0.6667, 0.8333, 0.1105], ["Ga", 0.5, 0.0, 0.1105], ["Ga", 0.6667, 0.3333, 0.1105], ["Ga", 0.8333, 0.6667, 0.1105], ["Ga", 0.8333, 0.1667, 0.1105], ["N", 0.1667, 0.6667, 0.1241], ["N", 0.3333, 1.0, 0.1241], ["N", 0.1667, 0.1667, 0.1241], ["N", 0.3333, 0.5, 0.1241], ["N", 0.5, 0.8333, 0.1241], ["N", 0.5, 0.3333, 0.1241], ["N", 0.6667, 0.6667, 0.1241], ["N", 0.8333, 1.0, 0.1241], ["N", 0.6667, 0.1667, 0.1241], ["N", 0.8333, 0.5, 0.1241], ["N", 0.0, 0.8333, 0.1241], ["N", 1.0, 0.3333, 0.1241], ["Ga", 0.1667, 0.6667, 0.1658], ["Ga", 0.3333, 1.0, 0.1658], ["Ga", 0.1667, 0.1667, 0.1658], ["Ga", 0.3333, 0.5, 0.1658], ["Ga", 0.5, 0.8333, 0.1658], ["Ga", 0.5, 0.3333, 0.1658], ["Ga", 0.6667, 0.6667, 0.1658], ["Ga", 0.8333, 1.0, 0.1658], ["Ga", 0.6667, 0.1667, 0.1658], ["Ga", 0.8333, 0.5, 0.1658], ["Ga", 0.0, 0.8333, 0.1658], ["Ga", 1.0, 0.3333, 0.1658], ["N", 0.0, 0.5, 0.1794], ["N", 0.1667, 0.8333, 0.1794], ["N", 0.0, 0.0, 0.1794], ["N", 0.1667, 0.3333, 0.1794], ["N", 0.3333, 0.6667, 0.1794], ["N", 0.3333, 0.1667, 0.1794], ["N", 0.5, 0.5, 0.1794], ["N", 0.6667, 0.8333, 0.1794], ["N", 0.5, 0.0, 0.1794], ["N", 0.6667, 0.3333, 0.1794], ["N", 0.8333, 0.6667, 0.1794], ["N", 0.8333, 0.1667, 0.1794], ["Ga", 0.0, 0.5, 0.221], ["Ga", 0.1667, 0.8333, 0.221], ["Ga", 0.0, 0.0, 0.221], ["Ga", 0.1667, 0.3333, 0.221], ["Ga", 0.3333, 0.6667, 0.221], ["Ga", 0.3333, 0.1667, 0.221], ["Ga", 0.5, 0.5, 0.221], ["Ga", 0.6667, 0.8333, 0.221], ["Ga", 0.5, 0.0, 0.221], ["Ga", 0.6667, 0.3333, 0.221], ["Ga", 0.8333, 0.6667, 0.221], ["Ga", 0.8333, 0.1667, 0.221], ["N", 0.1667, 0.6667, 0.2347], ["N", 0.3333, 1.0, 0.2347], ["N", 0.1667, 0.1667, 0.2347], ["N", 0.3333, 0.5, 0.2347], ["N", 0.5, 0.8333, 0.2347], ["N", 0.5, 0.3333, 0.2347], ["N", 0.6667, 0.6667, 0.2347], ["N", 0.8333, 1.0, 0.2347], ["N", 0.6667, 0.1667, 0.2347], ["N", 0.8333, 0.5, 0.2347], ["N", 0.0, 0.8333, 0.2347], ["N", 1.0, 0.3333, 0.2347], ["H", 0.3333, 1.0, 0.2564], ["H", 0.1667, 0.1667, 0.2564], ["H", 0.3333, 0.5, 0.2564], ["H", 0.5, 0.8333, 0.2564], ["H", 0.6667, 0.6667, 0.2564], ["H", 0.6667, 0.1667, 0.2564], ["H", 0.8333, 0.5, 0.2564], ["H", 0.0, 0.8333, 0.2564], ["H", 1.0, 0.3333, 0.2564], ["Tb", 0.6837, 0.5509, 0.6542], ["O", 0.894, 0.8437, 0.7776], ["O", 0.0318, 0.8858, 0.846], ["O", 0.2805, 0.3892, 0.8533], ["Tb", 0.1552, 0.5264, 0.6605], ["O", 0.5601, 0.4657, 0.7473], ["O", 0.0056, 0.0672, 0.7354], ["O", 0.8128, 0.1633, 0.9639], ["O", 0.8491, 0.8744, 0.9155], ["O", 0.1894, 0.3573, 0.9618], ["O", 0.9229, 0.1949, 0.9106], ["Hf", 0.0355, 0.8264, 0.6603], ["O", 0.5962, 0.5315, 0.6949], ["O", 0.0098, 0.1452, 0.8555], ["Hf", 0.4906, 0.8454, 0.9318], ["O", 0.7347, 0.6752, 0.8819], ["Hf", 0.5759, 0.2083, 0.8709], ["O", 0.4717, 0.4685, 0.6368], ["Hf", 0.2907, 0.315, 0.6602], ["O", 0.4912, 0.9679, 0.9611], ["O", 0.2051, 0.871, 0.636], ["O", 0.5618, 0.2848, 0.7892], ["O", 0.7069, 0.0493, 0.7523], ["Hf", 0.9524, 0.5044, 0.716], ["O", 0.4254, 0.91, 0.7391], ["Hf", 0.3293, 0.4811, 0.9356], ["O", 0.3833, 0.172, 0.7444], ["O", 0.2248, 0.9861, 0.6882], ["O", 0.5684, 0.2097, 0.9124], ["O", 0.655, 0.3255, 0.9648], ["Hf", 0.2123, 0.5098, 0.7585], ["O", 0.9742, 0.3836, 0.6881], ["Hf", 0.4364, 0.5235, 0.716], ["O", 0.4588, 0.6712, 0.859], ["Tb", 0.1983, 0.8636, 0.8737], ["Hf", 0.9121, 0.8163, 0.7362], ["O", 0.9862, 0.0257, 0.962], ["O", 0.1698, 0.3557, 0.6351], ["O", 0.046, 0.4019, 0.8484], ["Hf", 0.3918, 0.0447, 0.6603], ["O", 0.8867, 0.6849, 0.6348], ["O", 0.8797, 0.4136, 0.7951], ["O", 0.626, 0.4022, 0.8618], ["Hf", 0.4076, 0.3317, 0.7781], ["O", 0.7065, 0.1484, 0.8552], ["O", 0.1276, 0.9075, 0.7357], ["Hf", 0.821, 0.5485, 0.8836], ["O", 0.0187, 0.6861, 0.9051], ["O", 0.4938, 0.713, 0.6952], ["O", 0.3755, 0.8712, 0.6828], ["Hf", 0.2004, 0.1167, 0.7178], ["O", 0.4295, 0.6521, 0.7493], ["Hf", 0.1478, 0.6548, 0.9337], ["O", 0.3194, 0.6578, 0.9579], ["O", 0.7105, 0.7949, 0.7379], ["Tb", 0.0393, 0.8915, 0.9383], ["O", 0.7056, 0.3112, 0.7393], ["Tb", 0.243, 0.1934, 0.878], ["Tb", 0.7894, 0.2975, 0.6593], ["Hf", 0.0369, 0.5539, 0.8203], ["O", 0.6965, 0.4964, 0.9203], ["O", 0.6657, 0.8387, 0.9589], ["O", 0.1531, 0.8006, 0.9603], ["O", 0.743, 0.7795, 0.8283], ["Tb", 0.8667, 0.9018, 0.8671], ["O", 0.3135, 0.8075, 0.9086], ["Hf", 0.1209, 0.2855, 0.8215], ["O", 0.1192, 0.1611, 0.6824], ["O", 0.8725, 0.6106, 0.7419], ["O", 0.2425, 0.2261, 0.8032], ["O", 0.8421, 0.1501, 0.6375], ["Hf", 0.6892, 0.6757, 0.9294], ["O", 0.353, 0.6827, 0.6366], ["Hf", 0.5849, 0.868, 0.7254], ["O", 0.5039, 0.6635, 0.9192], ["Tb", 0.5643, 0.5654, 0.8465], ["O", 0.4741, 0.5069, 0.8014], ["O", 0.8384, 0.7094, 0.9595], ["O", 0.3784, 0.296, 0.6993], ["O", 0.9085, 0.5987, 0.844], ["O", 0.1628, 0.6329, 0.7336], ["Hf", 0.9173, 0.1652, 0.7552], ["O", 0.5503, 0.189, 0.6841], ["Hf", 0.5175, 0.8296, 0.6596], ["O", 0.516, 0.9969, 0.6359], ["O", 0.1307, 0.9946, 0.8984], ["Hf", 0.2413, 0.8298, 0.7163], ["O", 0.0697, 0.6838, 0.6887], ["O", 0.682, 0.9744, 0.6899], ["O", 0.9625, 0.1807, 0.7944], ["Hf", 0.8953, 0.2422, 0.8717], ["O", 0.6609, 0.9758, 0.9114], ["Tb", 0.8047, 0.3174, 0.9366], ["O", 0.3642, 0.3432, 0.9116], ["O", 0.1973, 0.683, 0.8494], ["Hf", 0.8269, 0.0272, 0.9377], ["Hf", 0.9278, 0.7626, 0.8131], ["O", 0.1729, 0.4835, 0.7995], ["O", 0.0074, 0.3698, 0.7445], ["Hf", 0.5857, 0.3516, 0.7109], ["Tb", 0.5422, 0.1173, 0.7602], ["O", 0.3704, 0.0951, 0.8635], ["O", 0.7437, 0.5871, 0.7988], ["O", 0.6731, 0.3677, 0.6336], ["O", 0.6759, 0.8272, 0.6385], ["O", 0.8412, 0.3767, 0.8903], ["Tb", 0.8904, 0.0251, 0.6676], ["O", 0.5075, 0.4954, 0.9591], ["O", 0.9924, 0.4955, 0.9576], ["O", 0.2849, 0.4627, 0.6866], ["O", 0.345, 0.17, 0.9608], ["O", 0.7769, 0.4558, 0.6895], ["Hf", 0.2651, 0.5618, 0.8669], ["Hf", 0.7517, 0.4495, 0.7744], ["O", 0.2026, 0.5188, 0.908], ["O", 0.976, 0.4681, 0.6342], ["O", 0.338, 0.1725, 0.6377], ["O", 0.9145, 0.8462, 0.6911], ["Tb", 0.6414, 0.6974, 0.7819], ["Hf", 0.5022, 0.3111, 0.9388], ["O", 0.2766, 0.3735, 0.7471], ["O", 0.0034, 0.9688, 0.6369], ["O", 0.0644, 0.7135, 0.7971]]}, "structure_after_r2scan": {"lattice_angstrom": [[9.567, 5.524, 0.0], [-9.567, 5.524, 0.0], [0.0, 0.0, 46.999]], "sites_fractional": [["Ga", 0.9958, 0.4966, 0.5966], ["Ga", 0.1764, 0.8396, 0.5973], ["Ga", 0.0043, 0.9995, 0.5979], ["Ga", 0.1656, 0.3387, 0.5963], ["Ga", 0.3388, 0.6709, 0.5972], ["Ga", 0.3356, 0.1707, 0.5977], ["Ga", 0.4939, 0.496, 0.5976], ["Ga", 0.6735, 0.8347, 0.5987], ["Ga", 0.5085, 0.0048, 0.5961], ["Ga", 0.6681, 0.3395, 0.5955], ["Ga", 0.8471, 0.6728, 0.5956], ["Ga", 0.8392, 0.1666, 0.5981], ["N", 0.1687, 0.6679, 0.5845], ["N", 0.3413, 0.0065, 0.5836], ["N", 0.1683, 0.1698, 0.5845], ["N", 0.3348, 0.504, 0.583], ["N", 0.5071, 0.8366, 0.5837], ["N", 0.4986, 0.3341, 0.5827], ["N", 0.67, 0.6648, 0.5856], ["N", 0.8376, 0.9992, 0.5839], ["N", 0.6737, 0.1721, 0.5838], ["N", 0.8359, 0.5038, 0.5819], ["N", 0.0102, 0.8389, 0.5826], ["N", 0.9995, 0.3327, 0.5824], ["Ga", 0.1667, 0.6668, 0.5424], ["Ga", 0.3344, 0.0012, 0.5419], ["Ga", 0.1667, 0.167, 0.5423], ["Ga", 0.3336, 0.5006, 0.5417], ["Ga", 0.5012, 0.8336, 0.542], ["Ga", 0.4994, 0.3333, 0.5416], ["Ga", 0.6668, 0.6662, 0.5427], ["Ga", 0.8339, 1.0, 0.5423], ["Ga", 0.6682, 0.1676, 0.542], ["Ga", 0.8339, 0.5005, 0.5411], ["Ga", 0.0017, 0.8345, 0.5415], ["Ga", 0.9995, 0.3329, 0.5416], ["N", 0.0, 0.5, 0.5281], ["N", 0.1667, 0.8333, 0.5281], ["N", 0.0, 0.0, 0.5281], ["N", 0.1667, 0.3333, 0.5281], ["N", 0.3333, 0.6667, 0.5281], ["N", 0.3333, 0.1667, 0.5281], ["N", 0.5, 0.5, 0.5281], ["N", 0.6667, 0.8333, 0.5281], ["N", 0.5, 0.0, 0.5281], ["N", 0.6667, 0.3333, 0.5281], ["N", 0.8333, 0.6667, 0.5281], ["N", 0.8333, 0.1667, 0.5281], ["Ga", 0.0, 0.5, 0.4865], ["Ga", 0.1667, 0.8333, 0.4865], ["Ga", 0.0, 0.0, 0.4865], ["Ga", 0.1667, 0.3333, 0.4865], ["Ga", 0.3333, 0.6667, 0.4865], ["Ga", 0.3333, 0.1667, 0.4865], ["Ga", 0.5, 0.5, 0.4865], ["Ga", 0.6667, 0.8333, 0.4865], ["Ga", 0.5, 0.0, 0.4865], ["Ga", 0.6667, 0.3333, 0.4865], ["Ga", 0.8333, 0.6667, 0.4865], ["Ga", 0.8333, 0.1667, 0.4865], ["N", 0.1667, 0.6667, 0.4728], ["N", 0.3333, 1.0, 0.4728], ["N", 0.1667, 0.1667, 0.4728], ["N", 0.3333, 0.5, 0.4728], ["N", 0.5, 0.8333, 0.4728], ["N", 0.5, 0.3333, 0.4728], ["N", 0.6667, 0.6667, 0.4728], ["N", 0.8333, 1.0, 0.4728], ["N", 0.6667, 0.1667, 0.4728], ["N", 0.8333, 0.5, 0.4728], ["N", 0.0, 0.8333, 0.4728], ["N", 1.0, 0.3333, 0.4728], ["Ga", 0.1667, 0.6667, 0.4312], ["Ga", 0.3333, 1.0, 0.4312], ["Ga", 0.1667, 0.1667, 0.4312], ["Ga", 0.3333, 0.5, 0.4312], ["Ga", 0.5, 0.8333, 0.4312], ["Ga", 0.5, 0.3333, 0.4312], ["Ga", 0.6667, 0.6667, 0.4312], ["Ga", 0.8333, 1.0, 0.4312], ["Ga", 0.6667, 0.1667, 0.4312], ["Ga", 0.8333, 0.5, 0.4312], ["Ga", 0.0, 0.8333, 0.4312], ["Ga", 1.0, 0.3333, 0.4312], ["N", 0.0, 0.5, 0.4176], ["N", 0.1667, 0.8333, 0.4176], ["N", 0.0, 0.0, 0.4176], ["N", 0.1667, 0.3333, 0.4176], ["N", 0.3333, 0.6667, 0.4176], ["N", 0.3333, 0.1667, 0.4176], ["N", 0.5, 0.5, 0.4176], ["N", 0.6667, 0.8333, 0.4176], ["N", 0.5, 0.0, 0.4176], ["N", 0.6667, 0.3333, 0.4176], ["N", 0.8333, 0.6667, 0.4176], ["N", 0.8333, 0.1667, 0.4176], ["Ga", 0.0, 0.5, 0.3759], ["Ga", 0.1667, 0.8333, 0.3759], ["Ga", 0.0, 0.0, 0.3759], ["Ga", 0.1667, 0.3333, 0.3759], ["Ga", 0.3333, 0.6667, 0.3759], ["Ga", 0.3333, 0.1667, 0.3759], ["Ga", 0.5, 0.5, 0.3759], ["Ga", 0.6667, 0.8333, 0.3759], ["Ga", 0.5, 0.0, 0.3759], ["Ga", 0.6667, 0.3333, 0.3759], ["Ga", 0.8333, 0.6667, 0.3759], ["Ga", 0.8333, 0.1667, 0.3759], ["N", 0.1667, 0.6667, 0.3623], ["N", 0.3333, 1.0, 0.3623], ["N", 0.1667, 0.1667, 0.3623], ["N", 0.3333, 0.5, 0.3623], ["N", 0.5, 0.8333, 0.3623], ["N", 0.5, 0.3333, 0.3623], ["N", 0.6667, 0.6667, 0.3623], ["N", 0.8333, 1.0, 0.3623], ["N", 0.6667, 0.1667, 0.3623], ["N", 0.8333, 0.5, 0.3623], ["N", 0.0, 0.8333, 0.3623], ["N", 1.0, 0.3333, 0.3623], ["H", 0.3333, 1.0, 0.3406], ["H", 0.1667, 0.1667, 0.3406], ["H", 0.3333, 0.5, 0.3406], ["H", 0.5, 0.8333, 0.3406], ["H", 0.6667, 0.6667, 0.3406], ["H", 0.6667, 0.1667, 0.3406], ["H", 0.8333, 0.5, 0.3406], ["H", 0.0, 0.8333, 0.3406], ["H", 1.0, 0.3333, 0.3406], ["Ga", 0.9961, 0.4962, 0.9986], ["Ga", 0.167, 0.8283, 0.9996], ["Ga", 0.9964, 0.0034, 0.0009], ["Ga", 0.1644, 0.3305, 0.0002], ["Ga", 0.3297, 0.6631, 0.9989], ["Ga", 0.3299, 0.1627, 0.9997], ["Ga", 0.4981, 0.496, 0.9998], ["Ga", 0.6627, 0.8303, 0.9993], ["Ga", 0.4976, 0.9962, 0.9979], ["Ga", 0.6614, 0.33, 0.0029], ["Ga", 0.832, 0.6687, 0.9984], ["Ga", 0.8271, 0.1633, 0.0025], ["N", 0.1631, 0.6607, 0.0131], ["N", 0.3314, 0.9957, 0.0129], ["N", 0.1652, 0.1654, 0.014], ["N", 0.3333, 0.4998, 0.0132], ["N", 0.496, 0.8287, 0.013], ["N", 0.4947, 0.331, 0.0146], ["N", 0.6641, 0.6646, 0.013], ["N", 0.8273, 0.9957, 0.0144], ["N", 0.6599, 0.1618, 0.0147], ["N", 0.8327, 0.5015, 0.0128], ["N", 0.0013, 0.8349, 0.0124], ["N", 0.997, 0.3318, 0.0134], ["Ga", 0.1664, 0.6657, 0.0548], ["Ga", 0.3337, 0.9995, 0.0546], ["Ga", 0.167, 0.1667, 0.0552], ["Ga", 0.3339, 0.5006, 0.0548], ["Ga", 0.4995, 0.8329, 0.0546], ["Ga", 0.4987, 0.3332, 0.0556], ["Ga", 0.6663, 0.6665, 0.0547], ["Ga", 0.8322, 0.9988, 0.0556], ["Ga", 0.6648, 0.165, 0.0556], ["Ga", 0.8341, 0.5011, 0.0548], ["Ga", 0.0005, 0.8336, 0.0545], ["Ga", 0.0001, 0.3338, 0.0551], ["N", 0.0, 0.5, 0.0689], ["N", 0.1667, 0.8333, 0.0689], ["N", 0.0, 0.0, 0.0689], ["N", 0.1667, 0.3333, 0.0689], ["N", 0.3333, 0.6667, 0.0689], ["N", 0.3333, 0.1667, 0.0689], ["N", 0.5, 0.5, 0.0689], ["N", 0.6667, 0.8333, 0.0689], ["N", 0.5, 0.0, 0.0689], ["N", 0.6667, 0.3333, 0.0689], ["N", 0.8333, 0.6667, 0.0689], ["N", 0.8333, 0.1667, 0.0689], ["Ga", 0.0, 0.5, 0.1105], ["Ga", 0.1667, 0.8333, 0.1105], ["Ga", 0.0, 0.0, 0.1105], ["Ga", 0.1667, 0.3333, 0.1105], ["Ga", 0.3333, 0.6667, 0.1105], ["Ga", 0.3333, 0.1667, 0.1105], ["Ga", 0.5, 0.5, 0.1105], ["Ga", 0.6667, 0.8333, 0.1105], ["Ga", 0.5, 0.0, 0.1105], ["Ga", 0.6667, 0.3333, 0.1105], ["Ga", 0.8333, 0.6667, 0.1105], ["Ga", 0.8333, 0.1667, 0.1105], ["N", 0.1667, 0.6667, 0.1241], ["N", 0.3333, 1.0, 0.1241], ["N", 0.1667, 0.1667, 0.1241], ["N", 0.3333, 0.5, 0.1241], ["N", 0.5, 0.8333, 0.1241], ["N", 0.5, 0.3333, 0.1241], ["N", 0.6667, 0.6667, 0.1241], ["N", 0.8333, 1.0, 0.1241], ["N", 0.6667, 0.1667, 0.1241], ["N", 0.8333, 0.5, 0.1241], ["N", 0.0, 0.8333, 0.1241], ["N", 1.0, 0.3333, 0.1241], ["Ga", 0.1667, 0.6667, 0.1658], ["Ga", 0.3333, 1.0, 0.1658], ["Ga", 0.1667, 0.1667, 0.1658], ["Ga", 0.3333, 0.5, 0.1658], ["Ga", 0.5, 0.8333, 0.1658], ["Ga", 0.5, 0.3333, 0.1658], ["Ga", 0.6667, 0.6667, 0.1658], ["Ga", 0.8333, 1.0, 0.1658], ["Ga", 0.6667, 0.1667, 0.1658], ["Ga", 0.8333, 0.5, 0.1658], ["Ga", 0.0, 0.8333, 0.1658], ["Ga", 1.0, 0.3333, 0.1658], ["N", 0.0, 0.5, 0.1794], ["N", 0.1667, 0.8333, 0.1794], ["N", 0.0, 0.0, 0.1794], ["N", 0.1667, 0.3333, 0.1794], ["N", 0.3333, 0.6667, 0.1794], ["N", 0.3333, 0.1667, 0.1794], ["N", 0.5, 0.5, 0.1794], ["N", 0.6667, 0.8333, 0.1794], ["N", 0.5, 0.0, 0.1794], ["N", 0.6667, 0.3333, 0.1794], ["N", 0.8333, 0.6667, 0.1794], ["N", 0.8333, 0.1667, 0.1794], ["Ga", 0.0, 0.5, 0.221], ["Ga", 0.1667, 0.8333, 0.221], ["Ga", 0.0, 0.0, 0.221], ["Ga", 0.1667, 0.3333, 0.221], ["Ga", 0.3333, 0.6667, 0.221], ["Ga", 0.3333, 0.1667, 0.221], ["Ga", 0.5, 0.5, 0.221], ["Ga", 0.6667, 0.8333, 0.221], ["Ga", 0.5, 0.0, 0.221], ["Ga", 0.6667, 0.3333, 0.221], ["Ga", 0.8333, 0.6667, 0.221], ["Ga", 0.8333, 0.1667, 0.221], ["N", 0.1667, 0.6667, 0.2347], ["N", 0.3333, 1.0, 0.2347], ["N", 0.1667, 0.1667, 0.2347], ["N", 0.3333, 0.5, 0.2347], ["N", 0.5, 0.8333, 0.2347], ["N", 0.5, 0.3333, 0.2347], ["N", 0.6667, 0.6667, 0.2347], ["N", 0.8333, 1.0, 0.2347], ["N", 0.6667, 0.1667, 0.2347], ["N", 0.8333, 0.5, 0.2347], ["N", 0.0, 0.8333, 0.2347], ["N", 1.0, 0.3333, 0.2347], ["H", 0.3333, 1.0, 0.2564], ["H", 0.1667, 0.1667, 0.2564], ["H", 0.3333, 0.5, 0.2564], ["H", 0.5, 0.8333, 0.2564], ["H", 0.6667, 0.6667, 0.2564], ["H", 0.6667, 0.1667, 0.2564], ["H", 0.8333, 0.5, 0.2564], ["H", 0.0, 0.8333, 0.2564], ["H", 1.0, 0.3333, 0.2564], ["Tb", 0.6818, 0.5493, 0.6546], ["O", 0.8844, 0.8514, 0.7789], ["O", 0.9873, 0.9012, 0.8518], ["O", 0.3019, 0.4372, 0.8548], ["Tb", 0.1509, 0.5391, 0.6614], ["O", 0.5584, 0.4751, 0.7484], ["O", 0.008, 0.0769, 0.7368], ["O", 0.8066, 0.1536, 0.9637], ["O", 0.8468, 0.8651, 0.9157], ["O", 0.1831, 0.3467, 0.9622], ["O", 0.905, 0.1861, 0.91], ["Hf", 0.0327, 0.8313, 0.6609], ["O", 0.594, 0.5384, 0.6955], ["O", 0.0355, 0.1898, 0.8562], ["Hf", 0.4878, 0.8338, 0.9316], ["O", 0.7124, 0.6655, 0.8823], ["Hf", 0.5678, 0.2037, 0.869], ["O", 0.4695, 0.4714, 0.637], ["Hf", 0.2873, 0.3232, 0.6606], ["O", 0.4912, 0.9646, 0.9597], ["O", 0.2016, 0.8728, 0.6365], ["O", 0.5604, 0.2952, 0.7899], ["O", 0.7094, 0.0593, 0.7533], ["Hf", 0.9439, 0.5074, 0.7169], ["O", 0.4241, 0.9196, 0.7387], ["Hf", 0.3173, 0.4684, 0.935], ["O", 0.3848, 0.1832, 0.7445], ["O", 0.2226, 0.9921, 0.6885], ["O", 0.5672, 0.2086, 0.9103], ["O", 0.6463, 0.3173, 0.9644], ["Hf", 0.2102, 0.5189, 0.7578], ["O", 0.9697, 0.3899, 0.689], ["Hf", 0.4352, 0.5326, 0.716], ["O", 0.4912, 0.7124, 0.8624], ["Tb", 0.1587, 0.8598, 0.8702], ["Hf", 0.9119, 0.8288, 0.7377], ["O", 0.981, 0.0204, 0.962], ["O", 0.1682, 0.3634, 0.6353], ["O", 0.0513, 0.4333, 0.8481], ["Hf", 0.3886, 0.05, 0.6606], ["O", 0.8844, 0.689, 0.6352], ["O", 0.8929, 0.4521, 0.7951], ["O", 0.6298, 0.4017, 0.8612], ["Hf", 0.4015, 0.337, 0.7788], ["O", 0.7165, 0.1573, 0.8569], ["O", 0.1275, 0.9164, 0.7363], ["Hf", 0.8127, 0.5494, 0.8836], ["O", 0.0184, 0.6958, 0.9059], ["O", 0.496, 0.723, 0.6951], ["O", 0.3701, 0.8738, 0.6825], ["Hf", 0.1991, 0.1244, 0.7181], ["O", 0.4264, 0.6615, 0.7488], ["Hf", 0.1407, 0.6461, 0.9332], ["O", 0.315, 0.6522, 0.9581], ["O", 0.7107, 0.8069, 0.7375], ["Tb", 0.0408, 0.8888, 0.9376], ["O", 0.7083, 0.3254, 0.7402], ["Tb", 0.2319, 0.1918, 0.8756], ["Tb", 0.783, 0.2936, 0.6604], ["Hf", 0.0533, 0.5887, 0.8203], ["O", 0.6919, 0.4917, 0.9206], ["O", 0.6606, 0.8335, 0.9589], ["O", 0.1543, 0.7951, 0.96], ["O", 0.7149, 0.7815, 0.8274], ["Tb", 0.771, 0.8813, 0.87], ["O", 0.3134, 0.777, 0.9054], ["Hf", 0.1385, 0.3267, 0.8232], ["O", 0.1178, 0.1676, 0.6828], ["O", 0.8703, 0.6229, 0.7429], ["O", 0.2549, 0.2476, 0.8089], ["O", 0.842, 0.154, 0.6371], ["Hf", 0.6823, 0.6669, 0.9307], ["O", 0.3531, 0.6889, 0.6366], ["Hf", 0.5853, 0.8794, 0.7252], ["O", 0.4933, 0.6503, 0.9197], ["Tb", 0.5422, 0.5558, 0.8461], ["O", 0.4648, 0.5143, 0.8005], ["O", 0.8323, 0.7021, 0.9601], ["O", 0.3753, 0.3065, 0.6999], ["O", 0.9234, 0.627, 0.8469], ["O", 0.1569, 0.6409, 0.7343], ["Hf", 0.9208, 0.176, 0.7567], ["O", 0.5422, 0.193, 0.6854], ["Hf", 0.5163, 0.8364, 0.6596], ["O", 0.5162, 0.0059, 0.6363], ["O", 0.1568, 0.0093, 0.9012], ["Hf", 0.2383, 0.8364, 0.7166], ["O", 0.0657, 0.6877, 0.6887], ["O", 0.679, 0.9866, 0.6896], ["O", 0.9832, 0.2117, 0.7949], ["Hf", 0.9091, 0.2661, 0.872], ["O", 0.6588, 0.9456, 0.9083], ["Tb", 0.8006, 0.313, 0.9364], ["O", 0.3579, 0.3364, 0.9109], ["O", 0.2197, 0.7123, 0.8484], ["Hf", 0.8256, 0.0204, 0.9375], ["Hf", 0.9127, 0.7813, 0.8172], ["O", 0.1819, 0.5163, 0.7986], ["O", 0.004, 0.3765, 0.7449], ["Hf", 0.5808, 0.3581, 0.712], ["Tb", 0.5427, 0.1266, 0.7609], ["O", 0.3643, 0.0972, 0.8604], ["O", 0.7383, 0.5966, 0.8017], ["O", 0.6681, 0.3642, 0.6339], ["O", 0.6752, 0.8348, 0.6386], ["O", 0.8599, 0.3984, 0.8924], ["Tb", 0.8888, 0.0303, 0.6679], ["O", 0.5027, 0.4878, 0.9592], ["O", 0.9891, 0.4908, 0.9579], ["O", 0.2815, 0.4715, 0.6869], ["O", 0.3413, 0.1655, 0.961], ["O", 0.7709, 0.4587, 0.69], ["Hf", 0.2945, 0.6141, 0.8715], ["Hf", 0.7491, 0.4663, 0.7754], ["O", 0.1893, 0.5051, 0.9089], ["O", 0.9695, 0.4684, 0.6346], ["O", 0.3335, 0.1765, 0.6381], ["O", 0.9166, 0.8556, 0.6919], ["Tb", 0.634, 0.7064, 0.7818], ["Hf", 0.4943, 0.3024, 0.9378], ["O", 0.2736, 0.3786, 0.7482], ["O", 0.0017, 0.9729, 0.637], ["O", 0.0752, 0.7632, 0.8036]]}, "definitions": "The barrier for holes is the channel's valence edge less the insulator's, and that for electrons is the insulator's conduction edge less the channel's. By our own rule, the glass's valence edge passes over one filled level for every 20 anions, which in oxides usually puts it 0.2 to 0.7 eV under the highest, and with nitrogen can put it further. Its conduction edge passes over up to as many empty levels that are spread over fewer than ten atoms.", "run_times": ["r²SCAN and HSE06 on the channel's crystal in our DFT code (4 atoms): 11 s on 16 vCPUs (Intel Xeon).", "melt, quench and vibrations of the glass with PET-MAD, 6 runs (97 atoms): 1,595 to 2,672 s each on 4 vCPUs (AMD EPYC).", "r²SCAN relaxation of the glass in our DFT code, 6 runs (97 atoms): 107 to 1,004 s each on 16 vCPUs (AMD EPYC, Intel Xeon).", "levels of the glass in our DFT code, once with HSE06 and twice with dielectric-dependent PBE0, 6 runs (97 atoms): 552 to 1,578 s each on 16 vCPUs (AMD EPYC, Intel Xeon).", "melt and quench of the insulator on the channel with PET-MAD, 10 runs (291 atoms): 1,401 to 2,386 s each on 16 vCPUs (AMD EPYC).", "r²SCAN relaxation of the stack in our DFT code, 10 runs (381 atoms): 451 to 1,040 s each on 16 vCPUs (AMD EPYC, Intel Xeon)."]}